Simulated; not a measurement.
{"formula": "FePa2GeO8", "space_group": "Cmmm", "property": "relaxed structure and formation energy", "method": {"name": "r²SCAN+U (U = 2.5 eV on Fe)", "program": "dft", "known_error": "On oxides and halides with a U in our tests, it missed measured formation enthalpies by 0.03 eV per atom and volumes by 1% on average."}, "notes": ["A learned potential took the relaxation's first steps, and DFT finished it. No distortion of lower symmetry was looked for, except any that an order of spins or orbitals brings, so the crystal may be unstable against one.", "The values with spin–orbit coupling rest on a further run, with no atom moved and the spins started along c. All the others leave it out. With Pa to Cm we haven't tested the coupling's effect on the formation energy against measurement, and it can differ much between functionals and between programs.", "The hull is built from a list of measured and predicted phases of these elements, in the same method. Most of those were relaxed by a learned potential and then loosely by DFT, which in a few left the potential's cell as it was.", "The energies of the metals with a U, and of O₂, F₂ and Cl₂, each have a shift that is fitted to measured formation enthalpies.", "A label such as O1 counts that element's sites, in the structure's order.", "Our list of phases has no other structure of this formula, so none was compared.", "Few compounds of Pa have been made, so a missing competing phase is likelier than usual.", "Protactinium has no stable isotope, so this crystal is radioactive.", "Its gap is called direct or indirect in the zone of the magnetic cell, which is twice as large as the crystal's primitive cell and folds its bands.", "In our tests on oxides, the gap in r²SCAN with a U missed measured ones by 0.5 eV on average, and was about as often too wide as too narrow.", "r²SCAN+U can choose the wrong magnetic order, or give one to a crystal that really has none."], "caution": "Some of these results are doubtful; see the notes after them.", "structure": {"cell": {"a": 6.516, "b": 6.703, "c": 7.044}, "sites": [["Fe", "2a", 0, 0, 0], ["Pa", "4l", 0, 0.5, 0.2524], ["Ge", "2d", 0, 0, 0.5], ["O", "4g", 0.2991, 0, 0], ["O", "4h", 0.291, 0, 0.5], ["O", "8n", 0, 0.187, 0.2917]], "relaxed_in": "r²SCAN+U (U = 2.5 eV on Fe)", "before_relaxation": {"source": "a calculated one from the Alexandria database", "space_group": "Cmmm", "cell": {"a": 6.633, "b": 6.779, "c": 7.045}, "sites": [["Fe", "2a", 0, 0, 0], ["Pa", "4l", 0, 0.5, 0.2522], ["Ge", "2d", 0, 0, 0.5], ["O", "4g", 0.3022, 0, 0], ["O", "4h", 0.2929, 0, 0.5], ["O", "8n", 0, 0.1876, 0.2892]]}}, "values": {"formation_energy_eV_per_atom": -2.945, "energy_above_hull_meV_per_atom": 102, "band_gap_eV": 2.46, "gap_is_direct": false, "least_direct_gap_eV": 2.49, "density_g_per_cm3": 7.76, "volume_Å3_per_atom": 12.82, "magnetic_order": "antiferromagnetic", "kind_of_order_is_decided_in_this_method": true, "net_moment_μB_per_formula_unit": 0.0, "formation_energy_with_spin_orbit_eV_per_atom": -2.964, "band_gap_with_spin_orbit_eV": 2.41, "dimensions_of_bonding": 3, "is_polar": false, "nearest_neighbours_Å": {"Ge–O": 1.9, "Fe–O": 1.95, "Pa–O": 2.12}, "neighbours": {"Fe": "6 O (2 at 1.95 and 4 at 2.41 Å, the nearest two 180° apart)", "Pa": "6 O (2 at 2.12 and 4 at 2.21 Å) [PaO₆ octahedron, angles 73 to 106°]", "Ge": "6 O (2 at 1.90 and 4 at 1.93 Å) [GeO₆ octahedron, angles 81 to 99°]", "O1": "1 Fe at 1.95 Å and 2 Pa at 2.21 Å", "O2": "1 Ge at 1.90 Å and 2 Pa at 2.21 Å", "O3": "1 Ge at 1.93 Å, 1 Pa at 2.12 Å and 1 Fe at 2.41 Å"}, "shortest_distances_of_other_pairs_Å": {"Pa–Pa": 3.49, "Fe–Ge": 3.52, "Pa–Ge": 3.7, "Fe–Pa": 3.71}, "lowest_mixture_of_other_formulas": [{"formula": "Pa2O5", "space_group": "R-3m", "share_of_atoms": 0.583, "formation_energy_eV_per_atom": -3.954, "structure_is_from": "our own calculations"}, {"formula": "Fe2GeO4", "space_group": "Fd-3m", "share_of_atoms": 0.292, "formation_energy_eV_per_atom": -1.718, "structure_is_from": "the Materials Project"}, {"formula": "GeO2", "space_group": "P4_2/mnm", "share_of_atoms": 0.125, "formation_energy_eV_per_atom": -1.917, "structure_is_from": "the Materials Project"}], "energy_above_that_mixture_meV_per_atom": 102}, "notes_on_the_results": {"notes": ["Through its 6 O, Fe shares edges with 2 Ge, and corners with 8 Pa. Through its 6 O, Pa shares edges with 2 Pa, and corners with 4 Fe and 4 Ge. Through its 6 O, Ge shares edges with 2 Fe, and corners with 8 Pa.", "The formation energy is relative to Fe's fitted energy, tetragonal Pa, diamond Ge and O₂'s fitted energy.", "Occupations of the d shells' natural orbitals, out of 1 for each spin, with U = 2.5 eV on Fe: Fe, majority 1.00 × 3, 0.99, 0.97 and minority 0.96, 0.14, 0.05, 0.04 × 2.", "The electrons with a U may settle in several states, and this is the lowest that a search found in this cell."]}, "run_times": {"relaxation_and_ground_state": ["The learned potential PET-OMat, first guess at the structure, which DFT may not use (12 atoms): 9 s on 4 vCPUs (Intel Xeon).", "r²SCAN+U single point, 14 runs: from 15 s (12 atoms, 72 k-points, light settings) to 99 s (12 atoms, 256 k-points, spin-polarised) on 4 vCPUs (Intel Xeon), summing to 11 min.", "r²SCAN+U single point (24 atoms, 128 k-points, spin-polarised): 58 s on 16 vCPUs (Intel Xeon).", "r²SCAN+U search for the lowest filling of the orbitals, 2 runs (spin-polarised, light settings): 37 s (12 atoms, 3×3×3 k-mesh) and 37 s (24 atoms, 9 k-points) on 4 vCPUs (Intel Xeon).", "r²SCAN+U relaxation (12 atoms, 72 k-points, spin-polarised, 7 steps): 21 s on 16 vCPUs (AMD EPYC).", "r²SCAN+U single point with band energies, 4 runs (24 atoms, spin-polarised): from 33 s (24 k-points, bands at 12 k-points) to 1.7 min (128 k-points, bands at 94 k-points) on 16 vCPUs, summing to 3.5 min.", "r²SCAN+U+SOC single point with band energies (24 atoms, 24 k-points, bands at 12 k-points): 3.8 min on 16 vCPUs (Intel Xeon).", "Together these used 3.1 vCPU-hours."]}}